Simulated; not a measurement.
{"formula": "Y5SbS5", "space_group": "C2/m", "property": "Bader charges", "method": {"name": "r²SCAN+rVV10, with Bader's analysis of the density", "program": "our DFT code", "known_error": "In our tests on over 100 crystals, our DFT code's and VASP's mean charges of an element differed by 0.01 e in the median, and by about 0.3 e at most, in perchlorates, where our DFT code's match a calculation with all the electrons."}, "notes": ["Sites are numbered by element in the order of the structure's list, and are given only where an element's atoms differ by 0.05 e or more.", "A Bader charge is not an oxidation state: in a salt it's usually smaller, and in an alloy it also counts how the atoms share the space.", "Our own script averages the atoms' charges, and gives any maximum of the density on a bond between two like atoms of a non-metal or metalloid to those atoms.", "Electrons between the atoms, as in an electride, count as an atom's unless the density has a maximum there.", "The values leave out spin–orbit coupling."], "structure": {"cell": {"a": 12.547, "b": 5.662, "c": 8.009, "beta": 108.35}, "sites": [["Y", "2a", 0, 0, 0], ["Y", "4i", 0.3294, 0, 0.6515], ["Y", "4i", 0.3332, 0, 0.1825], ["Sb", "2b", 0, 0.5, 0], ["S", "2d", 0, 0.5, 0.5], ["S", "4i", 0.1659, 0, 0.3334], ["S", "4i", 0.1734, 0, 0.842]], "relaxed_in": "r²SCAN+rVV10", "starting_structure": "a calculated one from the Alexandria database"}, "values": {"mean_charges_e": {"Y": 1.85, "Sb": -1.82, "S": -1.48}, "charges_of_unlike_sites_e": {"Y1": 1.78, "Y2": 1.85, "Y3": 1.88, "S1": -1.42, "S2": -1.51, "S3": -1.48}, "mean_basin_volumes_Å3": {"Y": 15.3, "Sb": 36.6, "S": 31.3}}, "ground_state": {"method": "r²SCAN+rVV10", "program": "our DFT code", "energy_above_hull_meV_per_atom": 83, "magnetic_order": "none"}, "run_times": {"this_property": ["Our DFT code, r²SCAN+rVV10 single point with Bader charges (11 atoms, 384 k-points): 15 s on 16 vCPUs (AMD EPYC)."]}}